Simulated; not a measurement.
{"title": "SiH₂Cl₂(g) → SiH₂Cl* + Cl*, at the two atoms of one dimer (bare Si and bare Si) on otherwise H-covered Si₀.₇₅Ge₀.₂₅(001)-2×1, strained to the lattice of Si (−1.0%)", "sort": "dissociative adsorption", "process": "epitaxy on Si₀.₇₅Ge₀.₂₅ from the vapour, or its doping, pretreatment or contamination", "equation": "SiH₂Cl₂(g) → SiH₂Cl* + Cl*", "surface": "H-covered Si₀.₇₅Ge₀.₂₅(001)-2×1, strained to the lattice of Si (−1.0%): rows of dimers, eight to a cell. Each dangling bond bears H, except at the reacting site. The site is the two atoms of one dimer (Si and Si), which are bare. What it costs to uncover a site isn't counted. In the equation, * marks a group on the surface.", "molecules": ["dichlorosilane"], "series": [{"series": "dissociative adsorption, as the crystal changes (reaction: SiH₂Cl₂(g) → SiH₂Cl* + Cl*; face: (001)-2×1; cover of the other sites: H; strain: that of growth on Si; at the two atoms of one dimer (bare Si and bare Si))", "what_changes": "the crystal", "here": "Si₀.₇₅Ge₀.₂₅"}, {"series": "dissociative adsorption, as the reaction changes (crystal: Si₀.₇₅Ge₀.₂₅; face: (001)-2×1; cover of the other sites: H; strain: that of growth on Si; at the two atoms of one dimer (bare Si and bare Si))", "what_changes": "the reaction", "here": "SiH₂Cl₂(g) → SiH₂Cl* + Cl*"}, {"series": "dissociative adsorption, as the site's atoms change (reaction: SiH₂Cl₂(g) → SiH₂Cl* + Cl*; crystal: Si₀.₇₅Ge₀.₂₅; face: (001)-2×1; cover of the other sites: H; site: the two atoms of one dimer; strain: that of growth on Si)", "what_changes": "the site's atoms", "here": "at the two atoms of one dimer (bare Si and bare Si)"}, {"series": "dissociative adsorption, as the strain changes (reaction: SiH₂Cl₂(g) → SiH₂Cl* + Cl*; crystal: Si₀.₇₅Ge₀.₂₅; face: (001)-2×1; cover of the other sites: H; at the two atoms of one dimer (bare Si and bare Si))", "what_changes": "the strain", "here": "that of growth on Si"}], "method": {"slab": "The slab has 7 atomic layers, and was built, before its strain, at the weighted mean of the r²SCAN+rVV10 lattice constants of Si and Ge. Its atoms are in one fixed random arrangement, apart from the site's, and other arrangements would give other values. Its lowest two layers are held, as is the underside's ending of H. The top's reconstruction and cover were chosen, and weren't tested against others. For this record DFT relaxed all but the 64 held atoms of the slab's 158 (Ge₂₇Si₈₅H₄₆), in a periodic cell of 15.37 by 15.37 Å at 90° (2.36 nm²) that is 27.5 Å high.", "dft": "Plane-wave PAW DFT in our DFT code, with a cutoff of 510 eV (around which the plane waves fade out), the single k-point (0.25, 0.25), Gaussian smearing of 0.02 eV and a dipole correction. Each gas is one molecule in a box, at the same cutoff. Structures were converged on r²SCAN+rVV10's own forces, to 0.03 eV/Å unless a doubt says otherwise, by our optimiser, in which a learned potential only chooses the next point. Each energy is then a single point with a search for lower electronic states, magnetic ones included. The values in HSE06-D3(BJ), rev-vdW-DF2, RPBE and ωB97M-V are such single points on r²SCAN+rVV10's structures, and not those methods' own minima or saddles. RPBE has no dispersion term, so can put a state that dispersion binds, as it does a large adsorbed molecule, far too high.", "search": "Paths were searched with the potential PET-MAD (PET-MAD-S 1.6, learned from r²SCAN without spin), with D3(BJ) added. From 2 choices of reacting atoms it relaxed 112 poses with the bonds half made, tried to climb from 16 of them to saddles, and drove the bonds from 10 other starts, and found 6 paths, repeats included. 4 of the lowest paths were then tried in DFT. The record gives one that runs downhill from the gas if there is one, and otherwise the lowest, preferring those without side reactions. Each saddle has a negative curvature in DFT, and was followed down on both sides. A lower path, or another reaction altogether, may exist. Any barrier between the gas and the path's start wasn't searched for in DFT.", "zero_point_terms": "They are harmonic, from the vibrations of 11 atoms at and around the reacting bonds, with all the others held. Each is for r²SCAN+rVV10's own states, and needn't suit a method whose value is between others.", "warnings": "The optimiser's points go through the program's interface for dynamics, which can warn of a trajectory's energy whenever the search jumps to an unrelated structure. A real change of electronic state at a given structure shows against its single point, and is then listed as a doubt."}, "known_errors": ["This sort of step missed our check against measurements. Against 3 measured activation energies of hydrides' and HCl's sticking on Si(001) and Ge(001), with zero-point terms added and the lowest of our mechanisms for each, r²SCAN+rVV10 was off by 0.33 eV on average (98% of their mean size), and too low in each. On the same structures the error was 0.26 eV (77%) in HSE06-D3(BJ), 0.21 eV (62%) in rev-vdW-DF2, 0.19 eV (57%) in RPBE. An apparent activation energy of sticking is only a rough measure of the saddle's energy from the gas.", "In 94 random steps of this kind, a second search with two to four times the tries found a path more than 0.1 eV lower, or one with no barrier, in 6, where barriers averaged 1.0 eV. Six slower ones hadn't ended, and neither search can find a mechanism that wasn't among its routes.", "On our structures, mostly of non-metals, VASP's single points repeated 133 of r²SCAN+rVV10's barriers to 0.008 eV on average (1% of their mean size), and 159 reaction energies to 0.012 eV (1%). A finer k-mesh moved such values by under 0.01 eV on average (under 1%), and by 0.17 eV at most.", "Energies are electronic ones, extrapolated to no smearing, with no zero-point, thermal or entropy terms and no spin–orbit coupling. They hold for this slab and coverage, and the slab's size wasn't varied for this case."], "reacting_bonds": {"site_and_mechanism": "SiH₂Cl goes to a surface Si atom and Cl to the other", "bonds_to_form": ["Si159–Si12", "Cl160–Si11"], "bonds_to_break": ["Si159–Cl160"]}, "outcome": "One saddle was found on the path.", "values": [{"quantity": "barrier", "definition": "The energy of the saddle less that of the path's start.", "eV": {"r²SCAN+rVV10": 0.06, "HSE06-D3(BJ)": 0.02, "rev-vdW-DF2": 0.09, "RPBE": 0.1, "ωB97M-V": 0.12}, "agreement": "The slab's 4 methods with dispersion span 0.10 eV.", "zero_point_term_to_add_eV": {"r²SCAN+rVV10": -0.01}}, {"quantity": "saddle's energy from the gas", "definition": "The energy of the saddle less that of the reactants apart. It's negative where the saddle lies below the gas's level.", "eV": {"r²SCAN+rVV10": -0.32, "HSE06-D3(BJ)": -0.5, "rev-vdW-DF2": -0.28, "RPBE": 0.23, "ωB97M-V": -0.41}, "agreement": "The slab's 4 methods with dispersion agree on the sign, and span 0.22 eV, or 69% of r²SCAN+rVV10's value. RPBE, without dispersion, has the opposite sign to r²SCAN+rVV10.", "zero_point_term_to_add_eV": {"r²SCAN+rVV10": 0.0}}, {"quantity": "reverse barrier", "definition": "The energy of the saddle less that of the path's end.", "eV": {"r²SCAN+rVV10": 2.06, "HSE06-D3(BJ)": 2.06, "rev-vdW-DF2": 1.91, "RPBE": 1.84, "ωB97M-V": 2.09}, "agreement": "The slab's 4 methods with dispersion span 0.18 eV, or 9% of r²SCAN+rVV10's value.", "zero_point_term_to_add_eV": {"r²SCAN+rVV10": -0.02}}, {"quantity": "largest rise", "definition": "Each method's own largest rise from one state to a later one, between the reactants and the products, among the states that it calculated. In r²SCAN+rVV10 it's from the path's start to the saddle.", "eV": {"r²SCAN+rVV10": 0.06, "HSE06-D3(BJ)": 0.02, "rev-vdW-DF2": 0.09, "RPBE": 0.23, "ωB97M-V": 0.12}, "agreement": "The slab's 4 methods with dispersion span 0.10 eV.", "zero_point_term_to_add_eV": {"r²SCAN+rVV10": -0.01}}, {"quantity": "adsorption energy", "definition": "The energy of the path's start less that of the reactants apart. It's negative where the gas binds, before it reacts. Only places near the reacting sites were searched.", "eV": {"r²SCAN+rVV10": -0.38, "HSE06-D3(BJ)": -0.52, "rev-vdW-DF2": -0.38, "RPBE": 0.13, "ωB97M-V": -0.53}, "agreement": "The slab's 4 methods with dispersion agree on the sign, and span 0.15 eV, or 39% of r²SCAN+rVV10's value. RPBE, without dispersion, has the opposite sign to r²SCAN+rVV10.", "zero_point_term_to_add_eV": {"r²SCAN+rVV10": 0.01}}, {"quantity": "reaction energy", "definition": "The energy of the path's end less that of the reactants apart. It's negative where the step releases energy. The product is the minimum in which this path ends, and may not be the lowest.", "eV": {"r²SCAN+rVV10": -2.38, "HSE06-D3(BJ)": -2.56, "rev-vdW-DF2": -2.19, "RPBE": -1.62, "ωB97M-V": -2.5}, "agreement": "The slab's 4 methods with dispersion agree on the sign, and span 0.37 eV, or 16% of r²SCAN+rVV10's value. RPBE, without dispersion, has the same sign as r²SCAN+rVV10.", "zero_point_term_to_add_eV": {"r²SCAN+rVV10": 0.02}}], "rate_constants": {"about": "log₁₀ of rates in s⁻¹ over one saddle at one site, by harmonic transition-state theory. Each takes its method's energies, and r²SCAN+rVV10's quantum vibrations of the atoms that the zero-point terms cover, with those under 50 cm⁻¹ raised to that. The spread is that of the methods with dispersion. It isn't the whole error, since tunnelling, other paths, anharmonic motion and the other atoms' entropy are left out. None is given where a barrier is too low for the theory, or from a molecule that the method binds by under 3kT. They haven't been checked against measurements, and aren't rates of growth or etching.", "tables": [{"of": "From the gas over the saddle. It's for a free site and an ideal gas at 1 Torr, and holds while adsorbed molecules mostly desorb again. None is given where they would mostly fill the site.", "rates": [{"celsius": 400, "log10_per_second": {"r²SCAN+rVV10": 3.0, "HSE06-D3(BJ)": 4.3, "rev-vdW-DF2": 2.7, "RPBE": -1.1, "ωB97M-V": 3.7}, "spread_in_decades": 1.6}, {"celsius": 600, "log10_per_second": {"r²SCAN+rVV10": 2.7, "HSE06-D3(BJ)": 3.7, "rev-vdW-DF2": 2.4, "RPBE": -0.5, "ωB97M-V": 3.2}, "spread_in_decades": 1.3}, {"celsius": 800, "log10_per_second": {"r²SCAN+rVV10": 2.5, "HSE06-D3(BJ)": 3.3, "rev-vdW-DF2": 2.3, "RPBE": -0.1, "ωB97M-V": 2.9}, "spread_in_decades": 1.0}, {"celsius": 1000, "log10_per_second": {"r²SCAN+rVV10": 2.4, "HSE06-D3(BJ)": 3.1, "rev-vdW-DF2": 2.2, "RPBE": 0.2, "ωB97M-V": 2.7}, "spread_in_decades": 0.9}]}, {"of": "From the path's start over the saddle. The molecule can desorb instead, so this doesn't rank gases by how readily they react.", "rates": [{"celsius": 400, "log10_per_second": {"r²SCAN+rVV10": 11.4, "HSE06-D3(BJ)": null, "rev-vdW-DF2": 11.1, "RPBE": null, "ωB97M-V": 10.9}}, {"celsius": 600, "log10_per_second": {"r²SCAN+rVV10": 11.4, "HSE06-D3(BJ)": null, "rev-vdW-DF2": 11.2, "RPBE": null, "ωB97M-V": 11.1}}, {"celsius": 800, "log10_per_second": {"r²SCAN+rVV10": 11.5, "HSE06-D3(BJ)": null, "rev-vdW-DF2": 11.3, "RPBE": null, "ωB97M-V": 11.2}}, {"celsius": 1000, "log10_per_second": {"r²SCAN+rVV10": 11.5, "HSE06-D3(BJ)": null, "rev-vdW-DF2": 11.4, "RPBE": null, "ωB97M-V": 11.3}}]}, {"of": "Backwards from the path's end over the saddle.", "rates": [{"celsius": 400, "log10_per_second": {"r²SCAN+rVV10": -3.0, "HSE06-D3(BJ)": -3.0, "rev-vdW-DF2": -1.9, "RPBE": -1.3, "ωB97M-V": -3.2}, "spread_in_decades": 1.3}, {"celsius": 600, "log10_per_second": {"r²SCAN+rVV10": 0.6, "HSE06-D3(BJ)": 0.6, "rev-vdW-DF2": 1.4, "RPBE": 1.8, "ωB97M-V": 0.4}, "spread_in_decades": 1.0}, {"celsius": 800, "log10_per_second": {"r²SCAN+rVV10": 2.8, "HSE06-D3(BJ)": 2.8, "rev-vdW-DF2": 3.5, "RPBE": 3.8, "ωB97M-V": 2.6}, "spread_in_decades": 0.9}, {"celsius": 1000, "log10_per_second": {"r²SCAN+rVV10": 4.3, "HSE06-D3(BJ)": 4.3, "rev-vdW-DF2": 4.9, "RPBE": 5.2, "ωB97M-V": 4.2}, "spread_in_decades": 0.7}]}]}, "states": {"about": "All of these are r²SCAN+rVV10's, unless a key names another method. An atom's number is its place in the cell, and a bonded neighbour is any atom within about 1.3 times the sum of the covalent radii, which at a saddle can be a mere contact. Energies count from the surface before the step, with any arriving gas far away. An imaginary wavenumber is from DFT's curvature along a direction that the optimiser's model gave, so its size is a lower limit. Stiff vibrations are the harmonic ones above 1300 cm⁻¹, of the atoms around the reacting bonds alone. Bader's charges are left out where their basins were doubtful, and on a slab with covalent bonds between like atoms, where their signs can mislead. Löwdin's are on another scale, and are too positive by the electrons that their orbitals miss, as their mean shows. A slab's gap and edges are those of the whole thin slab at its k-points, surface states and underside included, so they aren't the material's own. Those points omit Γ, so they can overstate even the slab's gap, and serve only to compare states. Where a molecule has no bound empty level, its LUMO is a state of its box. The dipole is the whole cell's, and is positive where its positive end is on top.", "in_order": [{"state": "the surface before the step", "is": "a minimum", "bonded_neighbours_Å": {"Si11": "Si12 2.30, Si27 2.32, Ge23 2.35", "Si12": "Si11 2.30, Si24 2.38, Si28 2.38"}, "loewdin_charges_e": {"Si11": 0.24, "Si12": -0.14, "mean of all atoms": 0.04}, "gap_eV": {"r²SCAN+rVV10": 1.26, "HSE06-D3(BJ)": 1.65}, "band_edges_from_the_vacuum_eV": {"r²SCAN+rVV10": {"highest_filled": -5.14, "lowest_empty": -3.89}, "HSE06-D3(BJ)": {"highest_filled": -5.33, "lowest_empty": -3.68}}, "dipole_e_Å": 0.17}, {"state": "the arriving gas", "is": "a molecule of SiH₂Cl₂", "lengths_Å": {"Si159–Cl160": 2.04}, "stiff_vibrations_per_cm": [2268, 2280], "bonded_neighbours_Å": {"Si159": "H162 1.47, H163 1.47, Cl160 2.04, Cl161 2.04", "Cl160": "Si159 2.04"}, "loewdin_charges_e": {"Si159": 0.97, "Cl160": -0.24, "mean of all atoms": 0.07}, "homo_lumo_gap_eV": {"r²SCAN+rVV10": 7.38, "HSE06-D3(BJ)": 8.03}}, {"state": "the path's start", "is": "a minimum", "energy_eV": -0.38, "lengths_Å": {"Si159–Si12": 3.61, "Cl160–Si11": 2.71, "Si159–Cl160": 2.09}, "stiff_vibrations_per_cm": [2283, 2317], "bonded_neighbours_Å": {"Si11": "Si27 2.32, Si12 2.34, Ge23 2.36, Cl160 2.71", "Si12": "Si11 2.34, Si28 2.38, Si24 2.38", "Si159": "H163 1.47, H162 1.47, Cl161 2.04, Cl160 2.09", "Cl160": "Si159 2.09, Si11 2.71"}, "loewdin_charges_e": {"Si11": 0.28, "Si12": -0.23, "Si159": 0.94, "Cl160": -0.15, "mean of all atoms": 0.04}, "gap_eV": {"r²SCAN+rVV10": 1.57, "HSE06-D3(BJ)": 1.98}, "dipole_e_Å": 0.34}, {"state": "the saddle", "is": "a saddle", "energy_eV": -0.32, "lengths_Å": {"Si159–Si12": 2.99, "Cl160–Si11": 2.38, "Si159–Cl160": 2.18}, "angles_deg": {"Cl160–Si159–Si12": 83, "Si159–Cl160–Si11": 101}, "imaginary_wavenumber_per_cm": 63, "stiff_vibrations_per_cm": [2268, 2321], "bonded_neighbours_Å": {"Si11": "Si27 2.33, Si12 2.35, Ge23 2.37, Cl160 2.38", "Si12": "Si11 2.35, Si28 2.37, Si24 2.37", "Si159": "H163 1.46, H162 1.47, Cl161 2.09, Cl160 2.18", "Cl160": "Si159 2.18, Si11 2.38"}, "loewdin_charges_e": {"Si11": 0.3, "Si12": -0.22, "Si159": 0.86, "Cl160": -0.08, "mean of all atoms": 0.04}, "gap_eV": {"r²SCAN+rVV10": 1.81, "HSE06-D3(BJ)": 2.24}, "dipole_e_Å": 0.13}, {"state": "the path's end", "is": "a minimum", "energy_eV": -2.38, "lengths_Å": {"Si159–Si12": 2.33, "Cl160–Si11": 2.08, "Si159–Cl160": 3.92}, "stiff_vibrations_per_cm": [2205, 2216], "bonded_neighbours_Å": {"Si11": "Cl160 2.08, Si27 2.34, Si12 2.40, Ge23 2.38", "Si12": "Si159 2.33, Si28 2.35, Si24 2.36, Si11 2.40", "Si159": "H162 1.48, H163 1.48, Cl161 2.06, Si12 2.33", "Cl160": "Si11 2.08"}, "loewdin_charges_e": {"Si11": 0.4, "Si12": -0.03, "Si159": 0.64, "Cl160": -0.24, "mean of all atoms": 0.04}, "gap_eV": {"r²SCAN+rVV10": 1.96, "HSE06-D3(BJ)": 2.41}, "dipole_e_Å": -0.03}]}, "structures": {"about": "Positions in Å of the reacting groups and the atoms that hold them, with the vacuum along +z. The slab is periodic in its plane, so two bonded atoms may be printed a cell apart. The minima and saddles are r²SCAN+rVV10's.", "the path's start": "Si11 8.76 7.74 14.81; Si12 11.03 7.70 15.40; Ge23 7.80 5.76 13.94; Si24 11.40 5.83 13.97; Si27 7.84 9.66 13.89; Si28 11.42 9.55 13.94; Si159 9.13 7.09 18.41; Cl160 7.54 7.79 17.23; Cl161 8.29 6.54 20.18; H162 9.68 5.91 17.73; H163 10.05 8.21 18.63", "the saddle": "Si11 8.68 7.74 14.89; Si12 10.98 7.70 15.34; Ge23 7.79 5.76 13.94; Si24 11.42 5.82 13.96; Si27 7.83 9.66 13.89; Si28 11.43 9.56 13.94; Si159 9.97 7.59 18.15; Cl160 8.03 7.78 17.18; Cl161 9.19 7.48 20.08; H162 10.53 6.25 17.95; H163 10.69 8.86 18.16", "the path's end": "Si11 8.44 7.74 15.13; Si12 10.85 7.69 15.13; Ge23 7.79 5.78 13.95; Si24 11.42 5.76 13.92; Si27 7.83 9.64 13.92; Si28 11.44 9.62 13.92; Si159 11.61 7.49 17.33; Cl160 7.70 7.75 17.08; Cl161 11.13 9.17 18.44; H162 10.97 6.32 17.97; H163 13.08 7.32 17.37"}, "run_times": ["relaxations with the learned potential PET-MAD and D3(BJ) (158 atoms): 23 s on 8 vCPUs (AMD EPYC).", "r²SCAN+rVV10 relaxation in our DFT code, with the learned potential PET-MAD choosing the steps, 6 runs (158 to 163 atoms): 45 to 111 s each on 16 vCPUs (AMD EPYC).", "r²SCAN+rVV10 single point in our DFT code, with a search for lower electronic states, 9 runs (158 to 163 atoms): 111 to 196 s each on 16 vCPUs (AMD EPYC).", "search for the step's paths with the learned potential PET-MAD and D3(BJ) (163 atoms): 2,726 s on 16 vCPUs (AMD EPYC).", "r²SCAN+rVV10 relaxation of a molecule in our DFT code, with the learned potential PET-MAD choosing the steps (5 atoms): 17 s on 8 vCPUs (AMD EPYC).", "r²SCAN+rVV10 single point of a molecule in our DFT code, with a search for lower electronic states (5 atoms): 21 s on 8 vCPUs (AMD EPYC).", "r²SCAN+rVV10 search for saddles and their ends in our DFT code, with the learned potential PET-MAD choosing the steps (163 atoms): 1,218 s on 16 vCPUs (AMD EPYC).", "rev-vdW-DF2 single point of a molecule in our DFT code, with a search for lower electronic states (5 atoms): 11 s on 8 vCPUs (AMD EPYC).", "RPBE single point of a molecule in our DFT code, with a search for lower electronic states (5 atoms): 7 s on 8 vCPUs (AMD EPYC).", "HSE06-D3(BJ) single point of a molecule in our DFT code, with a search for lower electronic states (5 atoms): 16 s on 8 vCPUs (AMD EPYC).", "ωB97M-V single point of a molecule in our DFT code, with a search for lower electronic states (5 atoms): 42 s on 8 vCPUs (AMD EPYC).", "rev-vdW-DF2 single point in our DFT code, with a search for lower electronic states (158 atoms): 80 s on 16 vCPUs (AMD EPYC).", "RPBE single point in our DFT code, with a search for lower electronic states (158 atoms): 82 s on 16 vCPUs (AMD EPYC).", "HSE06-D3(BJ) single point in our DFT code, with a search for lower electronic states (158 atoms): 66 s on one H200.", "ωB97M-V single point in our DFT code, with a search for lower electronic states (158 atoms): 161 s on one H200.", "rev-vdW-DF2 single points on 3 structures in our DFT code, with a search for lower electronic states (163 atoms): 242 s on 16 vCPUs (AMD EPYC).", "RPBE single points on 3 structures in our DFT code, with a search for lower electronic states (163 atoms): 193 s on 16 vCPUs (AMD EPYC).", "HSE06-D3(BJ) single points on 3 structures in our DFT code, with a search for lower electronic states (163 atoms): 72 s on one H200.", "ωB97M-V single points on 3 structures in our DFT code, with a search for lower electronic states (163 atoms): 286 s on one H200.", "r²SCAN+rVV10 force constants by finite differences in our DFT code, 4 runs (158 to 163 atoms): 421 to 1,028 s each on 16 vCPUs (AMD EPYC).", "r²SCAN+rVV10 force constants by finite differences in our DFT code (5 atoms): 58 s on 8 vCPUs (AMD EPYC)."]}